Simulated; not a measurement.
{"formula": "Ag2ScF6", "space_group": "Pnnm", "property": "orbital make-up of the electronic states", "method": {"name": "r²SCAN, with Löwdin's projections of the states", "program": "our DFT code", "known_error": "In our tests on 61 crystals, our DFT code and VASP agreed within 0.05 eV on a centre and 1 point on a share nine times in ten, but another choice of orbitals often changes a share by 10 to 60% of itself, and typically moves a centre by 0.1 eV, or by 0.3 for an early metal's d and 0.7 for a metal's p."}, "notes": ["Our DFT code projects the states on free atoms' orbitals, made orthogonal by Löwdin's method, and our own script averages over energy, so counts and shares are approximate.", "A shell's centre is the mean energy of the middle 80% of its filled states, over all its element's atoms, and its marks are the means around their 10% and 90% points. Its count includes its share of the bonds, so a formally empty shell has one too.", "What a shell has below the lowest energy that is counted, as in the 2s bands of N, O and F, is left out, so its count can be short.", "Energies are from the Fermi level, and states are counted down to −12 eV. A shell may have gaps between its marks, so its centre is a mean and needn't be a level. Weight in a distant band can pull a mark far out, and the centre too.", "Densities of states are of both spins, and are converged to about 5%, except beside narrow peaks and in dips. Those at the Fermi level are averaged over about 0.1 eV, so beside a steep edge they take in its tail.", "The rest of the states lies in shells that aren't named, such as most elements' outer s, or in no orbital, as between the atoms. Most metals' empty p shells aren't projected on, so their neighbours' counts and shares take in part of that weight.", "The d shell of Sc is wide enough to take in part of the neighbours' states, so its weight in the filled states and at the Fermi level can be too high.", "The remaining notes are on the crystal's structure and ground state.", "Without a U, r²SCAN can turn an insulating oxide or halide with moments into a metal.", "r²SCAN can give a metal moments that are too large, or that the real one lacks, and can choose the wrong order."], "caution": "The crystal's structure or ground state is in some doubt; see the notes after the results.", "structure": {"cell": {"a": 5.149, "b": 5.91, "c": 9.569}, "sites": [["Ag", "4e", 0, 0, 0.1896], ["Sc", "2c", 0, 0.5, 0], ["F", "4g", 0.1676, 0.1843, 0], ["F", "8h", 0.2309, 0.6268, 0.1505]], "relaxed_in": "r²SCAN", "starting_structure": "a calculated one from the Alexandria database"}, "values": {"filled_shells": {"Ag 4d": {"electrons_per_atom": 9.6, "centre_eV": -1.82, "lower_mark_eV": -4.4, "upper_mark_eV": -0.7}, "Sc 3d": {"electrons_per_atom": 1.0, "centre_eV": -4.5, "lower_mark_eV": -5.3, "upper_mark_eV": -2.4}, "F 2p": {"electrons_per_atom": 5.6, "centre_eV": -3.88, "lower_mark_eV": -5.1, "upper_mark_eV": -2.0}}, "states_at_the_fermi_level_per_eV_per_atom": 0.1, "mean_states_per_eV_per_atom_in_ranges_from_the_fermi_level": {"−1.5 to 0 eV": 0.75, "−0.3 to 0 eV": 0.37, "0 to 0.3 eV": 0.33, "0 to 1.5 eV": 0.074}, "shares_at_the_fermi_level_percent": {"Ag 4d": 72, "F 2p": 25, "Sc 3d": 1, "the rest": 2}, "states_at_the_fermi_level_per_eV_per_atom_of_its_element": {"Ag 4d": 0.33, "Sc 3d": 0.013, "F 2p": 0.038}}, "ground_state": {"method": "r²SCAN", "program": "our DFT code", "energy_above_hull_meV_per_atom": 69, "magnetic_order": "ferromagnetic", "kind_of_order_is_decided_in_this_method": false}, "notes_on_the_results": {"notes": ["Within 1.5 eV of the Fermi level the density of states, per eV and atom and averaged over about 0.1 eV, is highest (1.99) at the lower end of that range. Within 1.5 eV of the Fermi level it is lowest (0.000) at the upper end of that range.", "The remaining notes are on the crystal's structure and ground state.", "The magnetic order is undecided, since the lowest states are too close to rank with confidence."]}, "run_times": {"this_property": ["Our DFT code, r²SCAN single point with density of states (18 atoms, 168 k-points, 1,001-point k-mesh for the density of states, spin-polarised): 81 s on 16 vCPUs (AMD EPYC)."]}}